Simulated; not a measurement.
{"formula": "Ag2Zn2Al3", "space_group": "C2/m", "property": "relaxed structure and formation energy", "method": {"name": "r²SCAN", "program": "dft", "known_error": "On alloys and other crystals with few anions or none in our tests, it missed measured formation enthalpies by 0.05 eV per atom and volumes by 1.5% on average. Its competing phases and elements may have used any of our builds. Put on one zero, their energies agreed within 0.13 meV per atom in nine of ten, but about one magnetic run in fifty ended in another state."}, "notes": ["A learned potential took the relaxation's first steps, and DFT finished it. No distortion of lower symmetry was looked for, except any that an order of spins or orbitals brings, so the crystal may be unstable against one.", "The hull is built from a list of measured and predicted phases of these elements, in the same method. Most of those were relaxed by a learned potential and then loosely by DFT, which in a few left the potential's cell as it was.", "In our tests the cohesive energies of 22 transition metals missed by 0.4 eV per atom on average, and a compound carries its elements' errors in proportion.", "The states at the Fermi level are averaged over about 0.1 eV.", "A label such as Al1 counts that element's sites, in the structure's order.", "The formation energy is relative to fcc Ag, hcp Zn and fcc Al.", "Our list of phases has no other structure of this formula, so none was compared."], "structure": {"cell": {"a": 13.517, "b": 2.961, "c": 6.386, "beta": 116.83}, "sites": [["Ag", "4i", 0.1457, 0, 0.4724], ["Zn", "4i", 0.4403, 0, 0.2693], ["Al", "2a", 0, 0, 0], ["Al", "4i", 0.2175, 0, 0.1353]], "relaxed_in": "r²SCAN", "before_relaxation": {"source": "a calculated one from the Alexandria database", "space_group": "C2/m", "cell": {"a": 13.339, "b": 3.109, "c": 6.416, "beta": 117.01}, "sites": [["Ag", "4i", 0.1453, 0, 0.4722], ["Zn", "4i", 0.4406, 0, 0.2657], ["Al", "2a", 0, 0, 0], ["Al", "4i", 0.2191, 0, 0.1353]]}}, "values": {"formation_energy_eV_per_atom": 0.032, "energy_above_hull_meV_per_atom": 64, "cohesive_energy_eV_per_atom": 2.75, "band_gap_eV": 0.0, "states_at_fermi_level_per_eV_per_atom": 0.26, "unenhanced_sommerfeld_coefficient_mJ_per_K2_per_mol_of_atoms": 0.62, "density_g_per_cm3": 6.22, "volume_Å3_per_atom": 16.29, "magnetic_order": "none", "dimensions_of_bonding": 3, "is_polar": false, "nearest_neighbours_Å": {"Zn–Zn": 2.64, "Al–Al": 2.66, "Zn–Al": 2.66, "Ag–Al": 2.73}, "neighbours": {"Ag": "4 Al (1 at 2.73, 1 at 2.76 and 2 at 2.78 Å), 4 Zn (2 at 2.83 and 2 at 2.89 Å) and 4 Ag (2 at 2.96 and 2 at 3.06 Å)", "Zn": "3 Zn (1 at 2.64 and 2 at 2.96 Å), 5 Al (2 at 2.66, 1 at 2.73 and 2 at 2.91 Å) and 4 Ag (2 at 2.83 and 2 at 2.89 Å) [anticuboctahedron]", "Al1": "4 Zn at 2.66 Å, 4 Al (2 at 2.66 and 2 at 2.96 Å) and 2 Ag at 2.76 Å", "Al2": "5 Al (1 at 2.66, 2 at 2.71 and 2 at 2.96 Å), 3 Ag (1 at 2.73 and 2 at 2.78 Å) and 3 Zn (1 at 2.73 and 2 at 2.91 Å)"}, "lowest_mixture_of_other_formulas": [{"formula": "AgZn2", "space_group": "Fd-3m", "share_of_atoms": 0.429, "formation_energy_eV_per_atom": -0.048, "structure_is_by_analogy": true}, {"formula": "AgAl", "space_group": "Pmmn", "share_of_atoms": 0.286, "formation_energy_eV_per_atom": -0.043, "structure_is_from": "Alexandria"}, {"formula": "Al", "share_of_atoms": 0.286}], "energy_above_that_mixture_meV_per_atom": 64}, "notes_on_the_results": {"notes": ["No lower state came from starting with parallel spins."]}, "run_times": {"relaxation_and_ground_state": ["The learned potential PET-MAD, first guess at the structure, which DFT may not use (7 atoms): 13 s on 4 vCPUs (AMD EPYC).", "r²SCAN single point, 4 runs (7 atoms): from 6 s (288 k-points, light settings) to 16 s (288 k-points, spin-polarised, light settings) on 4 vCPUs (AMD EPYC), summing to 43 s.", "r²SCAN single point (7 atoms, 864 k-points): 8 s on 16 vCPUs (AMD EPYC).", "r²SCAN relaxation, 2 runs (7 atoms): 15 s (864 k-points, 7 steps) and 17 s (405 k-points, 9 steps) on 16 vCPUs (AMD EPYC).", "r²SCAN single point with band energies (7 atoms, 400 k-points, bands at 577 k-points): 10 s on 16 vCPUs (AMD EPYC).", "Together these used 17 vCPU-minutes."]}}